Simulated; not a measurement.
{"material": "Pt(001) on Ta₃N₅(110) (pseudobrookite structure)", "family": "metal films on covalent crystals", "design": {"metal": "Pt(001)", "substrate": "Ta3N5(110)"}, "interface": "Pt(001) on Ta₃N₅(110) (pseudobrookite structure)", "metal_structure": "fcc", "model": "A clean film on a clean face, at 0 K. It is strained to a common cell with at least six of its atoms to a layer, and never to a smaller one or a multiple of that, even where the two lattices match, so it usually meets the face at many different sites. The work of adhesion is the work to part them, or twice the metal's surface energy if that is less. The contact angle follows from it by the Young–Dupré equation.", "method": "r²SCAN+rVV10 with PAW at 450 eV, in the DFT code. The learned potential PET-MAD searched for the face's reconstruction and the film's placing, and DFT relaxed the lowest that it found, with the ceramic's lower half held and the film's outer layers rigid. There is no dipole correction. Each material's crystal and surface energy, and an insulator's band edges, were calculated once beforehand, and aren't among this design's timed runs.", "check_against_measurements": {"summary": "This method failed its check. The work of adhesion was compared with published wetting, mostly read at second hand. Nearly all is of liquid drops, whose works were divided by 0.78, the median ratio of the liquids' measured tensions to the calculated surface energies. On 27 pairs, changes were 0.65 J/m² off, where 0.45 was allowed and predicting none gives 0.61, and the values were 0.7 J/m² too high on average, perhaps because the measured faces were oxidised. Changes of metal on one crystal were 0.44 off, against 0.70, and changes of crystal 0.92, against 0.36. The angle was not scored, and the height and the barrier are unchecked. Only six of the listed crystals were compared, and no film of Sb, Bi or a compound.", "properties": {}}, "warnings": ["A barrier below about 1 eV may be no barrier at all, since r²SCAN's Fermi level stops near its own conduction edge, which lies up to 0.8 eV below HSE06's."], "work_of_adhesion_J_per_m2": 2.12, "work_to_part_J_per_m2": 2.12, "work_to_part_before_sides_relax_J_per_m2": 2.73, "work_to_part_by_PET_MAD_J_per_m2": 1.57, "given_back_as_sides_relax_J_per_m2": {"film": 0.15, "ceramic": 0.47}, "contact_angle_degrees": 99, "metal_surface_energy_J_per_m2": 2.5, "ceramic_surface_energy_mean_of_both_faces_J_per_m2": 1.48, "first_layer_above_highest_ceramic_atom_angstrom": 1.71, "first_layer_to_nearest_ceramic_atom": {"Pt–N": {"least_angstrom": 1.98, "mean_angstrom": 2.51, "film_atoms": 14, "film_atoms_near_the_least": 8, "near_means_within_angstrom": 0.35}, "Pt–Ta": {"least_angstrom": 2.63, "mean_angstrom": 2.84, "film_atoms": 14, "film_atoms_near_the_least": 14, "near_means_within_angstrom": 0.35}}, "in_the_top_angstrom_of_a_cell_of_the_bare_face": "5 N and 3 Ta", "area_angstrom2": 112.4, "film_principal_strains": [0.057, -0.014], "angle_as_laid_between_film_shortest_in_plane_bond_and_face_shortest_repeat_degrees": 0.0, "k_mesh": [5, 2, 1], "electron_barrier_with_HSE06_edges_eV": 0.93, "ceramic_HSE06_gap_on_its_mesh_eV": 2.29, "barrier_range_over_the_middle_atoms_eV": 0.21, "barrier_definition": "The bulk's HSE06 conduction edge, lined up on the electrostatic potential at the slab's middle atoms, less the slab's r²SCAN+rVV10 Fermi level. The range is the span of those atoms' line-ups. That span is between single sites of a thin, relaxed slab, and isn't the mean's error. In 173 test designs the innermost atoms alone moved the mean by at most about 0.25 eV.", "bulk_HSE06_and_r2SCAN_edges_seconds_on_16_CPUs": 50, "crystals": ["Ta₃N₅ is indexed in Cmcm, with a = 3.869 Å, b = 10.242 Å, c = 10.269 Å, as DFT relaxed it. It started from the Crystallography Open Database's entry 1005006, which PET-MAD relaxed first."], "structure_relaxed_by_PET_MAD": {"cell_angstrom": [[0.0, 5.474, 0.0], [-20.538, 0.0, 0.0], [0.0, 0.0, 28.05]], "elements": ["N", "N", "N", "N", "N", "N", "Ta", "Ta", "Ta", "Ta", "Ta", "Ta", "N", "N", "N", "N", "N", "N", "N", "N", "Ta", "Ta", "Ta", "Ta", "Ta", "Ta", "N", "N", "N", "N", "N", "N", "N", "N", "N", "N", "N", "N", "Ta", "Ta", "Ta", "Ta", "Ta", "Ta", "N", "N", "N", "N", "N", "N", "N", "N", "Ta", "Ta", "Ta", "Ta", "Ta", "Ta", "N", "N", "N", "N", "N", "N", "N", "N", "N", "N", "N", "N", "Ta", "Ta", "Ta", "Ta", "Ta", "Ta", "N", "N", "N", "N", "N", "N", "N", "N", "Ta", "Ta", "Ta", "Ta", "Ta", "Ta", "N", "N", "N", "N", "N", "N", "Pt", "Pt", "Pt", "Pt", "Pt", "Pt", "Pt", "Pt", "Pt", "Pt", "Pt", "Pt", "Pt", "Pt", "Pt", "Pt", "Pt", "Pt", "Pt", "Pt", "Pt", "Pt", "Pt", "Pt", "Pt", "Pt", "Pt", "Pt", "Pt", "Pt", "Pt", "Pt", "Pt", "Pt", "Pt", "Pt", "Pt", "Pt", "Pt", "Pt", "Pt", "Pt", "Pt", "Pt", "Pt", "Pt", "Pt", "Pt", "Pt", "Pt", "Pt", "Pt", "Pt", "Pt", "Pt", "Pt"], "positions_angstrom": [[-0.776, 0.036, 5.5], [-11.045, 0.036, 5.5], [-4.36, 0.037, 5.501], [-14.629, 0.037, 5.501], [-7.702, 4.826, 5.829], [-17.972, 4.826, 5.829], [-2.567, 4.678, 6.057], [-12.836, 4.678, 6.057], [-5.754, 4.143, 6.212], [-16.023, 4.143, 6.212], [-9.651, 4.142, 6.213], [-19.92, 4.142, 6.213], [-1.256, 3.118, 6.431], [-11.525, 3.118, 6.431], [-3.881, 3.115, 6.414], [-14.15, 3.115, 6.414], [-9.062, 2.206, 6.679], [-19.332, 2.206, 6.679], [-6.342, 2.207, 6.684], [-16.611, 2.207, 6.684], [-4.527, 1.451, 7.017], [-14.796, 1.451, 7.017], [-0.609, 1.45, 7.02], [-10.878, 1.45, 7.02], [-7.702, 0.859, 7.236], [-17.971, 0.859, 7.236], [-2.568, 0.352, 7.558], [-12.837, 0.352, 7.558], [-9.551, 5.156, 7.774], [-19.82, 5.156, 7.774], [-5.855, 5.155, 7.775], [-16.124, 5.155, 7.775], [-0.764, 1.585, 9.109], [-11.033, 1.585, 9.109], [-4.371, 1.586, 9.109], [-14.64, 1.586, 9.109], [-7.702, 0.893, 9.326], [-17.972, 0.893, 9.326], [-2.568, 0.529, 9.588], [-12.837, 0.529, 9.588], [-5.751, 5.379, 9.769], [-16.02, 5.379, 9.769], [-9.652, 5.379, 9.769], [-19.921, 5.379, 9.769], [-1.223, 4.551, 10.082], [-11.492, 4.551, 10.082], [-3.912, 4.551, 10.082], [-14.181, 4.551, 10.082], [-9.047, 3.652, 10.412], [-19.324, 3.647, 10.407], [-6.357, 3.651, 10.411], [-16.62, 3.648, 10.409], [-4.519, 2.814, 10.7], [-14.775, 2.825, 10.705], [-0.628, 2.823, 10.706], [-10.883, 2.813, 10.699], [-7.701, 2.192, 10.921], [-17.972, 2.209, 10.928], [-2.564, 1.841, 11.121], [-12.84, 1.841, 11.117], [-9.501, 1.153, 11.366], [-19.746, 1.128, 11.373], [-5.901, 1.154, 11.366], [-16.196, 1.131, 11.371], [-0.745, 2.992, 12.758], [-11.051, 2.976, 12.744], [-4.357, 2.975, 12.75], [-14.655, 2.99, 12.756], [-7.702, 2.32, 12.986], [-17.976, 2.392, 12.976], [-2.539, 1.838, 13.176], [-12.86, 1.837, 13.168], [-5.706, 1.251, 13.415], [-15.991, 1.276, 13.377], [-9.698, 1.25, 13.412], [-19.942, 1.283, 13.382], [-1.191, 0.386, 13.532], [-11.499, 0.433, 13.682], [-3.902, 0.436, 13.694], [-14.208, 0.383, 13.523], [-9.053, 5.017, 13.974], [-19.317, 5.166, 14.37], [-6.352, 5.01, 13.956], [-16.614, 5.165, 14.376], [-4.505, 4.105, 14.362], [-14.692, 4.13, 14.436], [-0.7, 4.13, 14.434], [-10.902, 4.103, 14.359], [-7.704, 3.6, 14.467], [-17.967, 3.574, 14.612], [-2.56, 3.252, 14.711], [-12.836, 3.246, 14.708], [-9.517, 2.584, 14.997], [-19.831, 2.661, 14.846], [-5.896, 2.581, 15.014], [-16.11, 2.662, 14.83], [-16.436, 5.273, 16.521], [-13.586, 5.296, 16.732], [-10.68, 5.256, 16.839], [-7.676, 5.204, 16.887], [-4.681, 5.251, 16.84], [-1.778, 5.298, 16.739], [-19.46, 5.27, 16.521], [-16.488, 7.966, 16.766], [-13.47, 8.016, 16.564], [-10.678, 7.97, 16.703], [-7.676, 7.934, 16.892], [-4.693, 7.962, 16.696], [-1.918, 8.019, 16.561], [-19.365, 7.96, 16.767], [-17.95, 6.659, 18.659], [-14.981, 6.704, 18.626], [-12.111, 6.707, 18.668], [-9.186, 6.656, 18.71], [-6.169, 6.654, 18.714], [-3.253, 6.708, 18.669], [-0.384, 6.708, 18.619], [-17.948, 3.953, 18.644], [-15.051, 3.968, 18.655], [-12.127, 3.931, 18.684], [-9.18, 3.91, 18.709], [-6.176, 3.91, 18.712], [-3.232, 3.931, 18.687], [-0.308, 3.967, 18.649], [-16.479, 5.317, 20.587], [-13.545, 5.317, 20.587], [-10.611, 5.317, 20.587], [-7.677, 5.317, 20.587], [-4.743, 5.317, 20.587], [-1.809, 5.317, 20.587], [-19.413, 5.317, 20.587], [-16.479, 8.055, 20.587], [-13.545, 8.055, 20.587], [-10.611, 8.055, 20.587], [-7.677, 8.055, 20.587], [-4.743, 8.055, 20.587], [-1.809, 8.055, 20.587], [-19.413, 8.055, 20.587], [-17.946, 6.686, 22.55], [-15.012, 6.686, 22.55], [-12.078, 6.686, 22.55], [-9.144, 6.686, 22.55], [-6.21, 6.686, 22.55], [-3.276, 6.686, 22.55], [-0.342, 6.686, 22.55], [-17.946, 3.949, 22.55], [-15.012, 3.949, 22.55], [-12.078, 3.949, 22.55], [-9.144, 3.949, 22.55], [-6.21, 3.949, 22.55], [-3.276, 3.949, 22.55], [-0.342, 3.949, 22.55]]}, "structure_relaxed_by_DFT": {"cell_angstrom": [[0.0, 5.474, 0.0], [-20.538, 0.0, 0.0], [0.0, 0.0, 28.05]], "elements": ["N", "N", "N", "N", "N", "N", "Ta", "Ta", "Ta", "Ta", "Ta", "Ta", "N", "N", "N", "N", "N", "N", "N", "N", "Ta", "Ta", "Ta", "Ta", "Ta", "Ta", "N", "N", "N", "N", "N", "N", "N", "N", "N", "N", "N", "N", "Ta", "Ta", "Ta", "Ta", "Ta", "Ta", "N", "N", "N", "N", "N", "N", "N", "N", "Ta", "Ta", "Ta", "Ta", "Ta", "Ta", "N", "N", "N", "N", "N", "N", "N", "N", "N", "N", "N", "N", "Ta", "Ta", "Ta", "Ta", "Ta", "Ta", "N", "N", "N", "N", "N", "N", "N", "N", "Ta", "Ta", "Ta", "Ta", "Ta", "Ta", "N", "N", "N", "N", "N", "N", "Pt", "Pt", "Pt", "Pt", "Pt", "Pt", "Pt", "Pt", "Pt", "Pt", "Pt", "Pt", "Pt", "Pt", "Pt", "Pt", "Pt", "Pt", "Pt", "Pt", "Pt", "Pt", "Pt", "Pt", "Pt", "Pt", "Pt", "Pt", "Pt", "Pt", "Pt", "Pt", "Pt", "Pt", "Pt", "Pt", "Pt", "Pt", "Pt", "Pt", "Pt", "Pt", "Pt", "Pt", "Pt", "Pt", "Pt", "Pt", "Pt", "Pt", "Pt", "Pt", "Pt", "Pt", "Pt", "Pt"], "positions_angstrom": [[-0.776, 0.036, 5.5], [-11.045, 0.036, 5.5], [-4.36, 0.037, 5.501], [-14.629, 0.037, 5.501], [-7.702, 4.826, 5.829], [-17.972, 4.826, 5.829], [-2.567, 4.678, 6.057], [-12.836, 4.678, 6.057], [-5.754, 4.143, 6.212], [-16.023, 4.143, 6.212], [-9.651, 4.142, 6.213], [-19.92, 4.142, 6.213], [-1.256, 3.118, 6.431], [-11.525, 3.118, 6.431], [-3.881, 3.115, 6.414], [-14.15, 3.115, 6.414], [-9.062, 2.206, 6.679], [-19.332, 2.206, 6.679], [-6.342, 2.207, 6.684], [-16.611, 2.207, 6.684], [-4.527, 1.451, 7.017], [-14.796, 1.451, 7.017], [-0.609, 1.45, 7.02], [-10.878, 1.45, 7.02], [-7.702, 0.859, 7.236], [-17.971, 0.859, 7.236], [-2.568, 0.352, 7.558], [-12.837, 0.352, 7.558], [-9.551, 5.156, 7.774], [-19.82, 5.156, 7.774], [-5.855, 5.155, 7.775], [-16.124, 5.155, 7.775], [-0.764, 1.585, 9.109], [-11.033, 1.585, 9.109], [-4.371, 1.586, 9.109], [-14.64, 1.586, 9.109], [-7.702, 0.893, 9.326], [-17.972, 0.893, 9.326], [-2.568, 0.529, 9.588], [-12.837, 0.529, 9.588], [-5.751, 5.379, 9.769], [-16.02, 5.379, 9.769], [-9.652, 5.379, 9.769], [-19.921, 5.379, 9.769], [-1.223, 4.551, 10.082], [-11.492, 4.551, 10.082], [-3.912, 4.551, 10.082], [-14.181, 4.551, 10.082], [-9.041, 3.648, 10.394], [-19.319, 3.642, 10.391], [-6.361, 3.648, 10.396], [-16.624, 3.643, 10.392], [-4.528, 2.819, 10.7], [-14.787, 2.832, 10.713], [-0.618, 2.831, 10.714], [-10.875, 2.82, 10.698], [-7.701, 2.206, 10.913], [-17.974, 2.224, 10.928], [-2.571, 1.862, 11.109], [-12.832, 1.862, 11.106], [-9.505, 1.154, 11.354], [-19.754, 1.127, 11.366], [-5.898, 1.153, 11.356], [-16.192, 1.126, 11.365], [-0.745, 2.986, 12.743], [-11.03, 2.972, 12.735], [-4.377, 2.97, 12.741], [-14.657, 2.981, 12.741], [-7.7, 2.29, 12.956], [-17.976, 2.388, 12.956], [-2.546, 1.825, 13.148], [-12.857, 1.825, 13.142], [-5.715, 1.24, 13.391], [-16.0, 1.254, 13.364], [-9.691, 1.24, 13.388], [-19.937, 1.262, 13.373], [-1.194, 0.382, 13.528], [-11.5, 0.425, 13.677], [-3.905, 0.424, 13.681], [-14.209, 0.374, 13.517], [-9.049, 4.997, 13.94], [-19.304, 5.165, 14.358], [-6.355, 4.996, 13.942], [-16.635, 5.167, 14.364], [-4.51, 4.105, 14.342], [-14.677, 4.133, 14.423], [-0.721, 4.132, 14.422], [-10.896, 4.103, 14.34], [-7.705, 3.562, 14.444], [-17.972, 3.566, 14.578], [-2.57, 3.206, 14.678], [-12.83, 3.205, 14.672], [-9.508, 2.552, 14.98], [-19.835, 2.65, 14.827], [-5.904, 2.549, 14.993], [-16.116, 2.655, 14.804], [-16.381, 5.263, 16.517], [-13.559, 5.266, 16.759], [-10.693, 5.217, 16.845], [-7.685, 5.18, 16.855], [-4.682, 5.216, 16.848], [-1.805, 5.266, 16.764], [-19.508, 5.268, 16.522], [-16.46, 7.958, 16.742], [-13.475, 7.995, 16.542], [-10.689, 7.934, 16.7], [-7.683, 7.91, 16.824], [-4.695, 7.931, 16.701], [-1.919, 7.998, 16.544], [-19.342, 7.958, 16.746], [-17.946, 6.609, 18.614], [-15.022, 6.652, 18.6], [-12.136, 6.673, 18.638], [-9.182, 6.628, 18.664], [-6.186, 6.625, 18.669], [-3.233, 6.673, 18.638], [-0.342, 6.661, 18.584], [-17.945, 3.924, 18.611], [-15.044, 3.908, 18.634], [-12.128, 3.879, 18.664], [-9.183, 3.869, 18.667], [-6.187, 3.869, 18.67], [-3.241, 3.879, 18.665], [-0.315, 3.906, 18.623], [-16.485, 5.278, 20.505], [-13.551, 5.278, 20.505], [-10.617, 5.278, 20.505], [-7.683, 5.278, 20.505], [-4.749, 5.278, 20.505], [-1.815, 5.278, 20.505], [-19.419, 5.278, 20.505], [-16.485, 8.015, 20.505], [-13.551, 8.015, 20.505], [-10.617, 8.015, 20.505], [-7.683, 8.015, 20.505], [-4.749, 8.015, 20.505], [-1.815, 8.015, 20.505], [-19.419, 8.015, 20.505], [-17.952, 6.647, 22.468], [-15.018, 6.647, 22.468], [-12.084, 6.647, 22.468], [-9.15, 6.647, 22.468], [-6.216, 6.647, 22.468], [-3.282, 6.647, 22.468], [-0.348, 6.647, 22.468], [-17.952, 3.909, 22.468], [-15.018, 3.909, 22.468], [-12.084, 3.909, 22.468], [-9.15, 3.909, 22.468], [-6.216, 3.909, 22.468], [-3.282, 3.909, 22.468], [-0.348, 3.909, 22.468]]}, "run_times": ["search of a film's placings with PET-MAD (152 atoms): 106 s on 16 vCPUs (Intel Xeon).", "r²SCAN+rVV10 relaxation of a slab, 5 runs (56 to 152 atoms): 76 to 1,108 s each on 16 vCPUs (AMD EPYC, Intel Xeon).", "r²SCAN+rVV10 levels of a slab (152 atoms): 217 s on 16 vCPUs (Intel Xeon)."]}